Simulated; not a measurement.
{"formula": "Ba2SrRhO6", "space_group": "Fm-3m", "property": "band gap", "method": {"name": "HSE06, without phonons or spin–orbit coupling", "program": "dft", "known_error": "In our one test on a magnet of a 4d or 5d metal HSE06's gap was about 2 eV wider than the measured one, and in 44 magnetic insulators of 3d metals it missed by 0.7 eV on average."}, "notes": ["Whether the gap is direct is judged in the zone of the magnetic cell, which is twice as large as the crystal's primitive cell and folds its bands.", "The remaining notes are on the crystal's structure and ground state.", "r²SCAN can choose the wrong magnetic order, or give one to a crystal that really has none."], "caution": "Some of these results are doubtful; see the notes after them.", "values": {"band_gap_eV": 1.22, "gap_type": "direct", "least_direct_gap_eV": 1.22}, "structure": {"cell": {"a": 8.545}, "sites": [["Ba", "8c", 0.25, 0.25, 0.25], ["Sr", "4a", 0, 0, 0], ["Rh", "4b", 0.5, 0.5, 0.5], ["O", "24e", 0.2759, 0, 0]], "relaxed_in": "r²SCAN", "starting_structure": "a calculated one from the Alexandria database"}, "ground_state": {"method": "r²SCAN", "program": "dft", "energy_above_hull_meV_per_atom": 10, "band_gap_eV": 0.45, "magnetic_order": "antiferromagnetic"}, "notes_on_the_results": {"notes": ["HSE06 can hold up moments and open a false gap in a compound of a 4d or 5d metal that is really a metal, as many ruthenates and molybdates are.", "The remaining notes are on the crystal's structure and ground state.", "The crystal lies 10 meV per atom above another structure of this formula, one from Alexandria in space group P2_1/c.", "The ground state leaves out spin–orbit coupling, which is strong on Rh, and can change or remove the moments, and with them the order and any gap."]}, "run_times": {"this_property": ["HSE06 single point (20 atoms, 32 k-points, spin-polarised): 22 s on 16 vCPUs (AMD EPYC)."]}}